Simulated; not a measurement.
{"formula": "SrLa4Si3O13", "space_group": "P6_3", "property": "band gap", "method": {"name": "HSE06, without phonons or spin–orbit coupling, but for the values that name the coupling", "program": "dft"}, "values": {"band_gap_eV": 6.47, "gap_type": "direct", "valence_top_at": "Γ", "conduction_bottom_at": "Γ", "least_direct_gap_eV": 6.47, "band_gap_with_spin_orbit_eV": 6.46}, "structure": {"cell": {"a": 9.707, "c": 7.247}, "sites": [["Sr", "2b", "1/3", "2/3", -0.0014], ["La", "2b", "1/3", "2/3", 0.4984], ["La", "6c", 0.0127, 0.2449, 0.7509], ["Si", "6c", 0.03, 0.4003, 0.2489], ["O", "2a", 0, 0, 0.2582], ["O", "6c", 0.0886, 0.3383, 0.0719], ["O", "6c", 0.0898, 0.3449, 0.4314], ["O", "6c", 0.1228, 0.5939, 0.2538], ["O", "6c", 0.1618, 0.6784, 0.7435]], "relaxed_in": "r²SCAN", "starting_structure": "a calculated one from the Materials Project"}, "ground_state": {"method": "r²SCAN", "program": "dft", "energy_above_hull_meV_per_atom": 0, "band_gap_eV": 5.19, "magnetic_order": "none"}, "notes_on_the_results": {"notes": ["The gap with spin–orbit coupling is HSE06's, less the 0.01 eV that the coupling takes from the gap in r²SCAN on this structure."], "on_the_method": {"known_error": "In our tests on 19 crystals other than halides to which it gave over 6 eV, HSE06 missed the measured gap, mostly an edge of absorption, by 0.65 eV on average, and was usually too narrow."}}, "run_times": {"this_property": ["HSE06 single point with band energies (42 atoms, 12 k-points, bands at 4 k-points): 66 s on 16 vCPUs (AMD EPYC).", "r²SCAN+SOC single point with band energies (42 atoms, 36 k-points, with a search for the band edges over many further k-points): 3.2 min on 16 vCPUs (AMD EPYC).", "Together these used 69 vCPU-minutes.", "Of these, the runs added for a study of the band edges with spin–orbit coupling (methods run: r²SCAN+SOC) used 51 vCPU-minutes.", "A calculation may also rest on runs that weren't added for it."]}}